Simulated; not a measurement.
{"formula": "C11H8ClN5O7", "space_group": "P-1", "property": "effective masses", "method": {"name": "r²SCAN+rVV10 without spin–orbit coupling or phonons, as the bare bands' conductivity masses, averaged over each edge's carriers at 300 K", "program": "The DFT code and BoltzTraP2 26.3.1"}, "notes": ["A carrier's mass is the harmonic mean over directions.", "The distance to the next band is the least at one k-point, among the states within 0.1 eV of the edge.", "Values are capped at 50 mₑ. A heavier mass is only rough, and the interpolation's noise can make it far too light.", "Coordinates of k are in the reciprocal axes of the conventional cell."], "caution": "The crystal's structure or ground state is in some doubt; see the notes after the results.", "structure": {"cell": {"a": 6.996, "b": 8.116, "c": 12.019, "alpha": 96.36, "beta": 106.28, "gamma": 92.51}, "sites": [["C", "2i", 0.0277, 0.3782, 0.1217], ["C", "2i", 0.0351, 0.8178, 0.0496], ["C", "2i", 0.1044, 0.2631, 0.0524], ["C", "2i", 0.2335, 0.7845, 0.0787], ["C", "2i", 0.243, 0.995, 0.5702], ["C", "2i", 0.2527, 0.0755, 0.678], ["C", "2i", 0.2728, 0.0906, 0.4861], ["C", "2i", 0.2773, 0.2547, 0.7106], ["C", "2i", 0.2977, 0.6683, 0.0072], ["C", "2i", 0.2983, 0.2621, 0.5077], ["C", "2i", 0.2972, 0.3427, 0.6148], ["H", "2i", 0.0159, 0.0915, 0.8943], ["H", "2i", 0.2127, 0.4996, 0.8574], ["H", "2i", 0.2229, 0.8604, 0.5527], ["H", "2i", 0.318, 0.3331, 0.4405], ["H", "2i", 0.3376, 0.849, 0.1571], ["H", "2i", 0.3417, 0.1405, 0.0338], ["H", "2i", 0.3877, 0.27, 0.1628], ["H", "2i", 0.4503, 0.6357, 0.0238], ["O", "2i", 0.0928, 0.8622, 0.7355], ["O", "2i", 0.2207, 0.8603, 0.3496], ["O", "2i", 0.2713, 0.3183, 0.8088], ["O", "2i", 0.3068, 0.5906, 0.5397], ["O", "2i", 0.3312, 0.0925, 0.3075], ["O", "2i", 0.35, 0.5999, 0.7258], ["O", "2i", 0.346, 0.0011, 0.864], ["N", "2i", 0.1648, 0.5911, 0.9103], ["N", "2i", 0.2291, 0.9725, 0.7651], ["N", "2i", 0.275, 0.0097, 0.374], ["N", "2i", 0.3004, 0.2369, 0.0801], ["N", "2i", 0.3188, 0.5217, 0.6277], ["Cl", "2i", 0.1719, 0.4849, 0.2502]], "relaxed_in": "r²SCAN+rVV10", "starting_structure": "a measured one from the Crystallography Open Database"}, "values": {"electron_mass_mₑ": 4.2, "electron_masses_by_direction_mₑ": {"at 15° from the normal to the ac plane": 1.6, "at 13° from a": 11, "normal to the ab plane": "over 50"}, "electron_density_of_states_mass_mₑ": 5.8, "effective_density_of_conduction_states_at_300_K_per_cm3": 3.5e+20, "conduction_bottom_at": "Γ", "distance_to_the_next_conduction_band_eV": 0.08, "hole_mass_mₑ": 4.3, "hole_masses_by_direction_mₑ": {"at 4° from a": 1.7, "at 6° from b": 8.7, "normal to the ab plane": "over 50"}, "hole_density_of_states_mass_mₑ": 4.9, "effective_density_of_valence_states_at_300_K_per_cm3": 2.7e+20, "valence_top_at": "zone-boundary point k = (0, 0, 0.5)", "distance_to_the_next_valence_band_eV": 0.11}, "ground_state": {"method": "r²SCAN+rVV10", "program": "dft", "energy_above_hull_meV_per_atom": 513, "magnetic_order": "none"}, "notes_on_the_results": {"notes": ["The conduction band comes within 0.02 eV of its bottom at the zone-boundary point k = (0, 0, 0.5) too.", "Electrons, whose edge lies at Γ: 1.61 mₑ at 15° from the normal to the ac plane, 11.2 at 13° from a and 290 normal to the ab plane, with a harmonic mean of 4.20. Their band comes within 0.02 eV of that edge at the zone-boundary point k = (0, 0, 0.5), where the gap counts as direct. Their density-of-states mass, with all bands and valleys, is 5.76 mₑ. At the edge's own wavevector, the next band lies 0.32 eV higher. Among the states within 0.1 eV of the edge, that vertical distance falls to about 0.08 eV.", "Holes, whose edge lies at the zone-boundary point k = (0, 0, 0.5): 1.74 mₑ at 4° from a, 8.69 at 6° from b and 420 normal to the ab plane, with a harmonic mean of 4.34. Their density-of-states mass, with all bands and valleys, is 4.87 mₑ. At the edge's own wavevector, the next band lies 0.26 eV lower. Among the states within 0.1 eV of the edge, that vertical distance falls to about 0.11 eV.", "The remaining notes are on the crystal's structure and ground state.", "Its volume ends 6% smaller than in the measured structure from which it began. The calculation leaves out thermal and zero-point expansion.", "In our tests on crystals of molecules, so narrow a gap in r²SCAN+rVV10 was typically 25 to 40% narrower than HSE06's, which may itself be too narrow."], "on_the_method": {"known_error": "We have no test on crystals of molecules or on bands as narrow as its electrons' and holes', whose masses depend strongly on the functional, and whose real carriers often hop as small polarons."}}, "run_times": {"this_property": ["r²SCAN+rVV10 single point with band energies, 4 runs (64 atoms, 18 k-points): from 12 s (bands at 46 k-points) to 61 s (bands at 320 k-points) on 16 vCPUs (AMD EPYC), summing to 2.8 min.", "BoltzTraP2, band interpolation and Boltzmann transport (64 atoms, 7 bands, 305 irreducible k-points): 3 s on 4 vCPUs (Intel Xeon).", "Together these used 46 vCPU-minutes."]}}